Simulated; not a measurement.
{"formula": "C5H6AgNO3", "space_group": "P2_1", "property": "relaxed structure and formation energy", "method": {"name": "r²SCAN+rVV10", "program": "dft", "known_error": "On molecular and organic crystals with hydrogen in our tests, none with a Hubbard U, it put 14 formation energies 0.1 eV per atom below their measured enthalpies, and made volumes 5% too small, on average. Its competing phases and elements may have used any of our builds. Put on one zero, their energies agreed within 0.13 meV per atom in nine of ten, but about one magnetic run in fifty ended in another state."}, "notes": ["The hull is built from a list of measured and predicted phases of these elements, in the same method. Most of those were relaxed by a learned potential and then loosely by DFT, which in a few left the potential's cell as it was.", "In our tests the cohesive energies of 22 transition metals missed by 0.4 eV per atom on average, and a compound carries its elements' errors in proportion.", "The formation energy leaves out zero-point energy, which matters with so much hydrogen, and in our tests those of compounds rich in N–H bonds lay 0.06 to 0.19 eV per atom below their measured enthalpies.", "An organic compound can lie far above the hull and still keep, since its bonds change only over high barriers.", "The groups are judged by their atoms' distances, and leave out bonds to metals.", "A label such as Ag1 counts that element's sites, in the structure's order.", "The formation energy is relative to fcc Ag, graphite, O₂ molecules, N₂ molecules and H₂ molecules.", "Our list of phases has no other structure of this formula, so none was compared.", "r²SCAN+rVV10 puts Cu's and Ag's filled d levels too high, so such a compound's gap is typically 0.6 to 1.1 eV too narrow, and can close."], "caution": "Some of these results are doubtful; see the notes after them.", "values": {"formation_energy_eV_per_atom": -0.439, "energy_above_hull_meV_per_atom": 190, "cohesive_energy_eV_per_atom": 4.76, "band_gap_eV": 3.58, "gap_is_direct": false, "least_direct_gap_eV": 3.62, "density_g_per_cm3": 2.61, "volume_Å3_per_atom": 9.37, "magnetic_order": "none", "covalent_groups_of_non_metals_per_formula_unit": {"C5H6NO3": 1}, "dimensions_of_bonding": 3, "is_polar": true, "nearest_neighbours_Å": {"N–H": 1.02, "C–H": 1.09, "C–O": 1.24, "Ag–O": 2.18}, "neighbours": {"Ag1": "4 O (2 at 2.18 to 2.19 and 2 at 2.47 to 2.63 Å, the nearest two 166° apart) and 1 Ag at 2.79 Å [AgO₄, with angles of 87 to 166°]", "Ag2": "4 O at 2.20 to 2.66 Å and 1 Ag at 2.79 Å [AgO₄, with angles of 75 to 166°]", "C1 and C10": "2 O at 1.25 to 1.27 Å (126 to 128° apart) and 1 C at 1.52 Å", "C2 and C7": "1 O at 1.24 to 1.25 Å, 1 N at 1.33 to 1.35 Å (O–C–N 125°) and 1 C at 1.51 Å", "C3 and C9": "1 H at 1.10 Å, 1 N at 1.45 Å and 2 C at 1.52 to 1.55 Å", "C4, C5, C6 and C8": "2 H at 1.09 to 1.10 Å (108° apart) and 2 C at 1.51 to 1.55 Å (C–C–C 104 to 105°)", "O1 and O6": "1 C at 1.26 to 1.27 Å and 2 Ag (1 at 2.19 to 2.23 and 1 at 2.63 to 2.66 Å)", "O2 and O4": "1 C at 1.25 to 1.26 Å and 1 Ag at 2.18 to 2.20 Å (C–O–Ag 121 to 123°)", "O3 and O5": "1 C at 1.24 to 1.25 Å and 1 Ag at 2.47 Å (C–O–Ag 125 to 127°)", "N1 and N2": "1 H at 1.02 Å and 2 C at 1.33 to 1.45 Å (C–N–C 115°)", "H1, H3, H4, H5, H6, H8, H9, H10, H11 and H12": "1 C at 1.09 to 1.10 Å", "H2 and H7": "1 N at 1.02 Å, facing 1 O at 1.80 to 1.85 Å (N–H···O 158 to 159°)"}, "lowest_mixture_of_other_formulas": [{"formula": "(NH4)4(CO3)(HCO3)2·H2O", "space_group": "Fmm2", "share_of_atoms": 0.578, "formation_energy_eV_per_atom": -0.915, "structure_is_from": "the Materials Project"}, {"formula": "C", "share_of_atoms": 0.266}, {"formula": "H2O", "space_group": "R-3", "share_of_atoms": 0.094, "formation_energy_eV_per_atom": -1.067, "structure_is_from": "the Materials Project"}, {"formula": "Ag", "share_of_atoms": 0.062}], "energy_above_that_mixture_meV_per_atom": 190}, "structure": {"cell": {"a": 4.916, "b": 13.212, "c": 9.231, "beta": 91.14}, "sites": [["Ag", "2a", 0.0197, 0, 0.2764], ["Ag", "2a", 0.4346, 0.5492, 0.895], ["C", "2a", 0.0064, 0.21, 0.1273], ["C", "2a", 0.0596, 0.9734, 0.8824], ["C", "2a", 0.1389, 0.3125, 0.1004], ["C", "2a", 0.1603, 0.4725, 0.2336], ["C", "2a", 0.257, 0.3624, 0.2399], ["C", "2a", 0.3211, 0.7613, 0.4638], ["C", "2a", 0.4067, 0.1095, 0.5377], ["C", "2a", 0.375, 0.6629, 0.5458], ["C", "2a", 0.4406, 0.7422, 0.3116], ["C", "2a", 0.4205, 0.3383, 0.7399], ["O", "2a", 0.1446, 0.1513, 0.2073], ["O", "2a", 0.1829, 0.355, 0.696], ["O", "2a", 0.2186, 0.045, 0.908], ["O", "2a", 0.2219, 0.6932, 0.9311], ["O", "2a", 0.2857, 0.0309, 0.5021], ["O", "2a", 0.4358, 0.8966, 0.1805], ["N", "2a", 0.0547, 0.8862, 0.9549], ["N", "2a", 0.3713, 0.1594, 0.6631], ["H", "2a", 0.0791, 0.5001, 0.3355], ["H", "2a", 0.1859, 0.8713, 0.0395], ["H", "2a", 0.1072, 0.7811, 0.4536], ["H", "2a", 0.3208, 0.5243, 0.1997], ["H", "2a", 0.3008, 0.299, 0.0225], ["H", "2a", 0.1961, 0.613, 0.5438], ["H", "2a", 0.2728, 0.126, 0.7473], ["H", "2a", 0.1769, 0.3241, 0.3348], ["H", "2a", 0.2814, 0.7213, 0.2323], ["H", "2a", 0.429, 0.8244, 0.515], ["H", "2a", 0.4777, 0.3554, 0.2448], ["H", "2a", 0.4391, 0.673, 0.6587]], "relaxed_in": "r²SCAN+rVV10", "before_relaxation": {"source": "a measured one from the Crystallography Open Database", "space_group": "P2_1", "cell": {"a": 5.205, "b": 12.736, "c": 9.773, "beta": 95.16}, "sites": [["Ag", "2a", 0.0112, 0, 0.2879], ["Ag", "2a", 0.4473, 0.5579, 0.8869], ["C", "2a", 0, 0.212, 0.1203], ["C", "2a", 0.065, 0.9747, 0.892], ["C", "2a", 0.136, 0.3123, 0.0813], ["C", "2a", 0.139, 0.4654, 0.2301], ["C", "2a", 0.281, 0.3688, 0.206], ["C", "2a", 0.333, 0.7556, 0.4534], ["C", "2a", 0.385, 0.1063, 0.5495], ["C", "2a", 0.416, 0.6571, 0.5317], ["C", "2a", 0.433, 0.7419, 0.3088], ["C", "2a", 0.434, 0.3436, 0.7313], ["O", "2a", 0.1303, 0.1504, 0.1982], ["O", "2a", 0.205, 0.3544, 0.6921], ["O", "2a", 0.2247, 0.0468, 0.9116], ["O", "2a", 0.2272, 0.6983, 0.9303], ["O", "2a", 0.246, 0.0297, 0.5155], ["O", "2a", 0.4256, 0.9078, 0.2007], ["N", "2a", 0.044, 0.8934, 0.9739], ["N", "2a", 0.387, 0.1548, 0.6712], ["H", "2a", 0.058, 0.4605, 0.3126], ["H", "2a", 0.1397, 0.8874, 0.0617], ["H", "2a", 0.1501, 0.7622, 0.446], ["H", "2a", 0.2498, 0.5249, 0.2336], ["H", "2a", 0.2537, 0.2962, 0.0152], ["H", "2a", 0.2745, 0.611, 0.5374], ["H", "2a", 0.278, 0.1332, 0.7403], ["H", "2a", 0.2917, 0.3246, 0.2834], ["H", "2a", 0.2952, 0.7251, 0.2424], ["H", "2a", 0.4074, 0.8161, 0.4986], ["H", "2a", 0.4534, 0.3853, 0.1835], ["H", "2a", 0.4904, 0.6737, 0.6213]]}}, "measured": ["Measured at 296 K: a = 5.205 Å, b = 12.736 Å, c = 9.773 Å and β = 95.16° (Nomiya et al., Inorganic Chemistry, 2000; COD 4321160). The relaxed volume is 7.1% smaller. In the measured cell, the relaxed fractional coordinates put the farthest atom 0.81 Å from its measured place."], "notes_on_the_results": {"notes": ["DFT reaches this structure both by itself and after a learned potential has taken the relaxation's first steps. No distortion of lower symmetry was looked for, except any that an order of spins or orbitals brings, so the crystal may be unstable against one.", "Its volume ends 7% smaller than in the measured structure from which it began.", "Through its 4 O, each Ag shares an edge with 1 Ag. That count leaves out C and N.", "The strongest bonds, judged by their lengths, form a three-dimensional network, which would be layers without the Ag–O bonds of 2.63 Å or more.", "No moments survive from a start with parallel spins.", "The band gap is indirect, from the zone-boundary point k = (0, 0, 0.5) to Γ. The least direct gap lies at a point near k = (0.03, 0.06, 0.11). Here k is in the reciprocal axes of the conventional cell."]}, "run_times": {"relaxation_and_ground_state": ["The learned potential PET-MAD, first guess at the structure, which DFT may not use (64 atoms): 43 s on 4 vCPUs (AMD EPYC).", "r²SCAN+rVV10 single point, 3 runs (64 atoms): from 28 s (20 k-points, spin-polarised) to 31 s (60 k-points) on 16 vCPUs (AMD EPYC), summing to 89 s.", "r²SCAN+rVV10 relaxation, 5 runs (64 atoms): from 14 s (12 k-points, 2 steps) to 76 s (20 k-points, 17 steps) on 16 vCPUs (AMD EPYC), summing to 2.9 min.", "r²SCAN+rVV10 single point with band energies, 2 runs (64 atoms, 16 k-points): 28 s (bands at 29 k-points) and 58 s (bands at 75 k-points) on 16 vCPUs (AMD EPYC).", "Together these used 96 vCPU-minutes."]}}